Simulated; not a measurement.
{"formula": "Rb2AgSc3F12", "space_group": "R-3m", "property": "refractive index and optical absorption", "method": {"name": "r²SCAN by independent particles, moved to HSE06's gap, without excitons, local fields, phonons or spin–orbit coupling", "program": "dft", "known_error": "In our tests on 54 crystals with direct gaps over 1.2 eV, it missed the refractive index measured below the gap by 3% on average, while Abbe numbers were about a quarter too high, and absorption near the edge was often only half the measured."}, "notes": ["The onsets rest on HSE06's gap, which is too narrow in such halides, and leave out excitons, which lower a real edge and so take back part of that error. In our tests on five, that gap lay from 1.5 eV under the measured edge of absorption to 0.3 above it.", "The remaining notes are on the crystal's structure and ground state.", "r²SCAN puts Cu's and Ag's filled d levels too high, so such a compound's gap is typically 1 to 2 eV too narrow, and can close."], "caution": "Some of these results are doubtful; see the notes after them.", "structure": {"cell": {"a": 7.777, "c": 17.775}, "sites": [["Rb", "6c", 0, 0, 0.3753], ["Ag", "3a", 0, 0, 0], ["Sc", "9d", 0.5, 0, 0.5], ["F", "18h", 0.1269, 0.8731, 0.1632], ["F", "18h", 0.1616, 0.8384, 0.7227]], "relaxed_in": "r²SCAN", "starting_structure": "a calculated one from the Alexandria database"}, "values": {"refractive_index_at_long_wavelengths": 1.46, "electronic_permittivity": 2.14, "refractive_index_at_589_nm": 1.47, "refractive_index_at_589_nm_by_polarisation": {"across c": 1.45, "along c": 1.5}, "birefringence_at_long_wavelengths": 0.048, "birefringence_at_589_nm": 0.051, "abbe_number": 72, "onset_of_direct_absorption_at_1_per_μm_eV": 6.25, "onset_above_band_gap_eV": 0.72, "onset_of_direct_absorption_at_10_per_μm_eV": 8.49, "direct_absorption_at_589_nm_per_μm": 0, "efficiency_of_an_ideal_solar_cell_0.5_μm_thick_by_direct_absorption_percent": 0.0}, "ground_state": {"method": "r²SCAN", "program": "dft", "energy_above_hull_meV_per_atom": 48, "magnetic_order": "none"}, "notes_on_the_results": {"notes": ["Every transition is moved up by 1.48 eV, which makes the least direct gap 5.61 eV, as in HSE06. The band gap in HSE06 is 5.53 eV, and without phonons nothing is absorbed between the two.", "The transition across r²SCAN's least direct gap, at Γ, is forbidden or nearly so: its Kane energy 2|p|²/m is under 0.01 eV. The first transition at that point whose mean Kane energy is 1 eV or more lies 2.49 eV higher.", "Direct absorption that is under 1 per μm, but can still matter in a thick piece, begins at the least direct gap of 5.61 eV.", "Some polarisation reaches 1 per μm at 6.22 eV, and at 6.42 eV all of them do, a spread of 0.20 eV. By axis, it is first reached at 6.42 eV across c and 6.22 eV along c. In between, the strongest absorption falls back to 1.4 per μm, at 6.37 eV.", "Up to 13 eV, the mean ε₂, smoothed by 0.1 eV, has peaks of 0.25 at 6.5 eV, 2.0 at 9.6 eV, 1.7 at 10.5 eV and 2.3 at 12.5 eV.", "Spin–orbit coupling, which is left out, narrows the least direct gap by 0.15 eV, and may move the onsets by as much."]}, "run_times": {"this_property": ["HSE06 single point with band energies (18 atoms, 3×3×3 k-mesh, bands at 3 k-points): 16 s on 16 vCPUs (Intel Xeon).", "r²SCAN single point with independent-particle optics (18 atoms, 4×4×4 k-mesh, 155 bands, k·p interpolation between the k-points): 86 s on 4 vCPUs (Intel Xeon).", "r²SCAN single point with independent-particle optics (18 atoms, 4×4×4 k-mesh, 1 k-point for the optics, 50 empty bands): 27 s on 4 vCPUs (Intel Xeon).", "Together these used 12 vCPU-minutes."]}}